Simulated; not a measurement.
{"film": "amorphous Ga₂O₃", "defect": "one H in an oxygen vacancy", "method": "Plane-wave PAW DFT in VASP 6.6.1, with the potentials In_d, Ga_d_GW, Zn, O and H, at 450 eV, in a periodic amorphous cell of about 72 metal atoms, made self-consistent at the one k-point (¼, ¼, ¼). Each run begins with a rough one in PBEsol, which in a charged cell gives a BRMIX warning, as it starts from neutral atoms. Every run is a single point at a structure that r²SCAN relaxed in our DFT code, in a cell that a learned potential had quenched. A defect's structure is a minimum from a search about one site. It needn't be the lowest there, nor its charge the stable one. The cell has one defect for about 100 O, and a uniform background cancels any charge. Its O are matched to the perfect film's by the least movement, which also names any vacant site, and a distance from the defect is from the nearest of that site and its H. r²SCAN and LAK are meta-GGAs, and HSE06 is a screened hybrid. A quadrupole coupling, as NMR sees it, is C_Q = eQV_zz/h, where V_zz is the largest principal value in size of the electric field gradient at the nucleus, with the atoms at rest and no spin. η is that tensor's asymmetry, from 0 to 1, and near 1 the sign of C_Q means little. Q is 2.85783 for ²H, −25.58 for ¹⁷O, 772 for ¹¹⁵In, 107 for ⁷¹Ga and 122 for ⁶⁷Zn, in mb (Pyykkö, Mol. Phys. 116, 1328, 2018), the last good to 8%. The cores are frozen, so their polarisation is left out. The atoms described are any H, any hydroxyl's O, the nearest metal to any H on metal and, where electrons are trapped, the nearby metal or pair of metals whose spheres gain most s electrons in r²SCAN. Beside an H, those must also match the metals that hold the electrons in our DFT code. If that leaves no O or no metal, the most changed one is added, which is that within 4 Å whose 1s level the defect moves most, up or down. In, Ga and Zn count as bonded to O within 2.65, 2.35 and 2.5 Å, and to H within 2.45, 2.2 and 2.25, and H to O within 1.3.", "film's_making": "The film is modelled by 8 cubic, periodic and stoichiometric cells of 180 atoms, with no surface and no hydrogen of their own. A learned potential cooled each from a melt, at 10 K/ps from 1,900 to 700 K, at no pressure. r²SCAN relaxed the cells to zero pressure, though a cube keeps a shear stress of about 1 GPa, and aged them: it put a vacancy (neutral, and +2) or a proton at each O, or a hydride beside each metal atom, relaxed, undid that and relaxed again, and kept any form that was over 0.04 eV lower with no O–O or metal–metal bond. A wider search can still find lower ones. A sputtered or ALD film isn't made so, and its structure may differ.", "known_errors": "Against PySCF's r²SCAN with all electrons in 11 small molecules, the gradients at In, Ga and Zn were on average 10 to 12% too small with the usual potentials, and 2 to 4% with semicore ones, which free the next s and p shells. With either they were about 4% too small at O, and 3% too large at H. In four cells of amorphous InGaZnO₄, semicore potentials raised In's by 10%, Ga's by 9% and Zn's by 4%. No value here is corrected for that. In five defects' cells with the usual potentials, a cutoff of 600 eV or four k-points moved an element's in r²SCAN by under 1% on average. No larger cell was tried, and no second code has repeated a film.", "lab_check": "Against seven measured couplings of Zn, Ga and O in crystalline oxides and hydroxides, r²SCAN's median miss was 20%, which misses our bar of 15%, LAK's 20% and HSE06's 18%. r²SCAN's were 20 to 26% too small at three Ga, 43% at the one Zn, and up to 17% too large at three O. With semicore potentials, which we tried afterwards, its median miss was 18%. We found none at In or H, or in a film.", "series": "Quadrupole couplings: single H atoms in oxygen vacancies in amorphous Ga₂O₃", "cell": {"name": "cell 2, site 114", "atoms_with_no_defect": "Ga72 O108", "side_Å": 12.88, "film's_density_g/cm³": 5.26}, "charge": "+1", "hydrogen_is": "H on metal", "metals_about_the_vacant_site_in_the_perfect_film": "Ga4", "atoms_within_4_Å_of_the_defect_or_described_below,_by_their_numbers_in_this_cell,_xyz_in_Å": "the vacant site: 0.26 0.08 -0.10; H 179: 0.00 0.00 0.00; Ga 69: -1.53 -0.32 -0.09; Ga 34: 1.49 -1.53 -0.77; Ga 15: 0.89 1.67 -1.54; O 112: 1.16 -0.12 -2.14; Ga 30: 1.87 0.96 1.29; O 120: 1.14 2.28 0.25; O 122: 2.63 -0.38 0.19; O 141: -0.13 -2.43 -1.06; O 116: -1.82 -1.89 0.84; O 125: -2.40 0.79 1.12; O 135: 1.04 -0.08 2.56; O 136: -2.54 0.10 -1.58; O 76: -0.67 2.46 -1.80; O 110: 1.50 -2.68 0.97; Ga 31: -0.37 -3.12 0.73; Ga 50: -1.57 1.61 2.65; Ga 56: 0.37 -0.92 -3.63; Ga 63: -2.19 1.81 -2.46; O 108: -1.37 3.16 1.49; Ga 70: -2.16 -1.66 2.67; Ga 43: 1.55 -1.87 2.95; O 165: 2.84 -2.31 -1.82; O 83: -0.50 -2.64 2.86", "nuclei": [{"nucleus": "²H of atom 179", "is": "an H on metal", "neighbours_(and_how_many_O_each_metal_has)": "Ga at 1.57 Å (3 O); nearest O at 2.44 and 2.56 Å", "C_Q_MHz": {"r²SCAN": 0.079, "LAK": 0.082, "HSE06": 0.08}, "η": {"r²SCAN": 0.07, "LAK": 0.08, "HSE06": 0.08}}, {"nucleus": "¹⁷O of atom 120", "is": "the most changed O within 4 Å", "neighbours_(and_how_many_O_each_metal_has)": "Ga at 1.83 Å (4 O), Ga at 1.90 Å (4 O), Ga at 2.06 Å (5 O)", "from_the_defect_Å": 2.39, "in_the_perfect_film": "Ga at 1.87 Å (5 O), Ga at 1.96 Å (5 O), Ga at 1.97 Å (5 O)", "moved_from_there_Å": 0.22, "in_the_perfect_film_in_r²SCAN": {"C_Q_MHz": 6.02, "η": 0.53}, "C_Q_MHz": {"r²SCAN": 6.53, "LAK": 6.2, "HSE06": 6.69}, "η": {"r²SCAN": 0.26, "LAK": 0.26, "HSE06": 0.26}}, {"nucleus": "⁷¹Ga of atom 69", "is": "the nearest metal to an H on metal", "neighbours": "O at 1.85, 1.85 and 1.86 Å; H at 1.57 Å; nearest metal Ga at 3.06 Å", "from_the_defect_Å": 1.57, "in_the_perfect_film": "O at 1.83, 1.84, 1.84 and 1.85 Å; nearest metal Ga at 3.05 Å", "moved_from_there_Å": 0.03, "in_the_perfect_film_in_r²SCAN": {"C_Q_MHz": 12.8, "η": 0.53}, "C_Q_MHz": {"r²SCAN": 16.5, "LAK": 16.5, "HSE06": 16.9}, "η": {"r²SCAN": 0.76, "LAK": 0.75, "HSE06": 0.74}}], "other_atoms_within_4_Å": {"columns": "the atom (and its neighbours), its distance from the defect in Å, C_Q in MHz in the perfect film in r²SCAN, the same here in r²SCAN, LAK and HSE06, and η here in r²SCAN", "rows": ["Ga 34 (5 O, was 6 O) 2.13 17.2 -19.7 -19.9 -20.4 0.33", "Ga 15 (4 O, was 5 O) 2.23 -12.2 -16.9 -16.9 -17.6 0.58", "O 112 (Ga3) 2.24 3.81 5.57 5.30 5.71 0.70", "Ga 30 (4 O, was 5 O) 2.30 -17.5 -16.8 -17.0 -17.5 0.88", "O 122 (Ga3) 2.43 4.95 5.98 5.65 6.16 0.44", "O 141 (Ga3) 2.65 4.91 4.72 4.45 4.87 0.81", "O 116 (Ga3) 2.76 4.25 3.98 3.67 4.17 0.35", "O 125 (Ga3) 2.77 5.62 5.44 5.12 5.63 0.43", "O 135 (Ga3) 2.77 4.45 -4.18 -4.02 -4.30 0.99", "O 136 (Ga3) 2.99 5.11 5.10 4.90 5.20 0.38", "O 76 (Ga2) 3.07 4.85 4.76 4.46 4.92 0.89", "O 110 (Ga4) 3.21 -2.09 -1.87 -1.82 -1.91 0.34", "Ga 31 (5 O) 3.22 -15.1 -16.7 -16.9 -17.4 0.55", "Ga 50 (5 O) 3.47 10.0 9.9 9.8 10.1 0.74", "Ga 56 (4 O) 3.67 19.5 16.1 16.1 16.7 0.88", "Ga 63 (4 O) 3.76 24.4 23.4 23.5 24.1 0.33", "O 108 (Ga3) 3.76 5.57 5.66 5.32 5.86 0.35", "Ga 70 (4 O) 3.82 22.0 23.8 23.9 24.8 0.76", "Ga 43 (6 O) 3.82 -11.7 -12.3 -12.5 -12.7 0.47", "O 165 (Ga3) 3.91 5.76 5.91 5.58 6.10 0.28", "O 83 (Ga4) 3.92 2.59 2.08 1.97 -2.21 0.99"]}, "run_times": ["r²SCAN ground state, with core levels and field gradients, in VASP, 2 runs (180 atoms): 567 to 594 s each on 16 vCPUs (AMD EPYC, Intel Xeon).", "LAK ground state, with core levels and field gradients, in VASP (180 atoms): 611 s on 16 vCPUs (Intel Xeon).", "HSE06 ground state, with core levels and field gradients, in VASP (180 atoms): 2,012 s on 16 vCPUs (Intel Xeon)."]}